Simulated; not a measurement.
{"formula": "Ca5Mg4Rh4", "space_group": "I4/m", "property": "surface energy and work function", "of": {"face": "(1 0 0)", "termination": "half a plane of Ca, with Rh at 0.62 Å beneath it as cut"}, "method": {"name": "r²SCAN on a slab", "program": "dft", "known_error": "In our r²SCAN tests, work functions were 0.2 eV too low on average and up to 0.7 (37 faces of 16 crystals), and five elements' mean surface energies within 21% of measurement; compounds' are untested."}, "notes": ["The surface stress is rough: in our test on one face of a metal, it went from 0.8 to 1.9 N/m with the mesh and the thickness.", "The cut leaves half of one plane on each side, and a face that ends in a whole plane can have very different values.", "The cut breaks 12.1 Ca–Rh (3.02 to 3.08 Å), 12.1 Mg–Mg (3.10 to 3.20 Å), 8.1 Ca–Ca (3.56 Å), 4.0 Ca–Mg (3.27 Å) and 4.0 Mg–Rh (2.73 Å) bonds per nm², for the two new faces together.", "The slab is bare and stoichiometric. A learned potential (PET-OMat) chose its cut and starting positions, from which r²SCAN relaxed it. A reconstruction may have been missed, and no other thickness was tried."], "values": {"surface_energy_J_per_m2": 0.91, "work_function_eV": 3.13, "tensile_surface_stress_averaged_over_directions_N_per_m": 0.6, "outer_atoms_move_out_from_slab_middle_A": {"Ca": 0.07}}, "structure": {"cell": {"a": 11.67, "c": 4.235}, "sites": [["Ca", "2a", 0, 0, 0], ["Ca", "8h", 0.2931, 0.3676, 0], ["Mg", "8h", 0.1109, 0.5806, 0], ["Rh", "8h", 0.0533, 0.2533, 0]], "relaxed_in": "r²SCAN", "starting_structure": "a calculated one from the Alexandria database", "slab": {"atoms": 52, "thickness_A": 11.7, "surface_cell": {"a": 4.24, "b": 23.34, "gamma": 90.0}}}, "ground_state": {"method": "r²SCAN", "program": "dft", "energy_above_hull_meV_per_atom": 39, "magnetic_order": "none"}, "notes_on_the_results": {"notes": ["Another cut of this face gives 0.92 J/m², as the mean of its two sides."]}, "run_times": {"this_property": ["The learned potential PET-OMat, first guess at the structure, which DFT may not use (13 atoms): 10 s on 4 vCPUs (Intel Xeon).", "The learned potential PET-OMat, screening and relaxations of candidate slabs, 3 runs (at most 112 atoms): from 34 s (1 face) to 4.7 min (14 faces) on 16 vCPUs, summing to 6.2 min.", "r²SCAN relaxation in a fixed cell, 5 runs (cell with vacuum): from 79 s (26 atoms, 36 k-points, 4 steps) to 2.5 min (52 atoms, 18 k-points, 5 steps) on 16 vCPUs (Intel Xeon), summing to 8.8 min.", "r²SCAN single point, 10 runs: from 65 s (13 atoms, 728 k-points) to 3.3 min (26 atoms, 416 k-points) on 16 vCPUs (Intel Xeon), summing to 18 min.", "Together these used 8.8 vCPU-hours.", "These runs were for 5 cuts of its faces together."]}}